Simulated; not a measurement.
{"material": "Mo(110) on ThO₂(110) (fluorite structure)", "family": "metal films on oxides and halides", "design": {"metal": "Mo(110)", "substrate": "ThO2(110)"}, "interface": "Mo(110) on ThO₂(110) (fluorite structure)", "metal_structure": "bcc", "model": "A clean film on a clean face, at 0 K. It is strained to a common cell with at least six of its atoms to a layer, and never to a smaller one or a multiple of that, even where the two lattices match, so it usually meets the face at many different sites. The work of adhesion is the work to part them, or twice the metal's surface energy if that is less. The contact angle follows from it by the Young–Dupré equation.", "method": "r²SCAN+rVV10 with PAW at 450 eV, in the DFT code. The learned potential PET-MAD searched for the face's reconstruction and the film's placing, and DFT relaxed the lowest that it found, with the ceramic's lower half held and the film's outer layers rigid. There is no dipole correction. Each material's crystal and surface energy, and an insulator's band edges, were calculated once beforehand, and aren't among this design's timed runs.", "check_against_measurements": {"summary": "The work of adhesion was compared with published wetting, mostly read at second hand (Harding 1970, Ogino 1973, Li 1992, Gladkikh 2015, and others). Nearly all is of liquid drops, whose works were divided by 0.78, the median ratio of the liquids' measured tensions to the calculated surface energies. On 46 pairs, changes were 0.73 J/m² off, against 0.84 for predicting none, but changes of substrate alone were no better than predicting none, and Fe, Co and Ni on silica came out about 1 J/m² too low. So the least change is supported only for a change of metal. A single contact angle, fitted to all pairs, does better, at 0.60. Pairs that reacted in the laboratory were left out, though some are allowed here, such as Ti on MgO. The angle was not scored, and the height and the barrier are unchecked. Three pairs that were found later, on Y₂O₃ and BaTiO₃, were missed by 0.4 to 0.6 J/m², and leave those figures nearly as they are. Only 16 of the listed crystals were compared, so the rest are unchecked, as are films of Sb, Bi and compounds.", "properties": {"work of adhesion": {"bar": "missed, with an error in a change of 0.73 J/m² where at most 0.45 was allowed, and 73% of signs right where 80% were needed", "least_change_taken_as_resolved": "0.8 J/m²"}}, "failed": {"a work of adhesion's change between two substrates": "an error in a change of 0.68 J/m², against a bar of 0.45 and 0.60 for predicting no change"}}, "known_limit": "The work to part is the strained film's, while the metal's surface energy is the unstrained one. The contact angle, the cap on the work of adhesion and any interface energy therefore mix the two, and may be biased where the strain changes the film's area by over 5%, as it does in this cell. The size of that bias wasn't calculated.", "work_of_adhesion_J_per_m2": 1.47, "work_to_part_J_per_m2": 1.47, "work_to_part_before_sides_relax_J_per_m2": 2.56, "work_to_part_by_PET_MAD_J_per_m2": 0.89, "given_back_as_sides_relax_J_per_m2": {"film": 0.38, "ceramic": 0.72}, "contact_angle_degrees": 124, "metal_surface_energy_J_per_m2": 3.37, "ceramic_surface_energy_mean_of_both_faces_J_per_m2": 1.63, "first_layer_above_highest_ceramic_atom_angstrom": 2.21, "first_layer_to_nearest_ceramic_atom": {"Mo–O": {"least_angstrom": 1.95, "mean_angstrom": 2.82, "film_atoms": 6, "film_atoms_near_the_least": 3, "near_means_within_angstrom": 0.35}, "Mo–Th": {"least_angstrom": 2.85, "mean_angstrom": 3.28, "film_atoms": 6, "film_atoms_near_the_least": 2, "near_means_within_angstrom": 0.35}}, "in_the_top_angstrom_of_a_cell_of_the_bare_face": "2 O and 1 Th", "area_angstrom2": 44.1, "film_principal_strains": [0.0261, 0.0261], "angle_as_laid_between_film_shortest_in_plane_bond_and_face_shortest_repeat_degrees": 19.5, "k_mesh": [5, 3, 1], "electron_barrier_with_HSE06_edges_eV": 2.23, "ceramic_HSE06_gap_on_its_mesh_eV": 6.26, "barrier_range_over_the_middle_atoms_eV": 0.51, "barrier_definition": "The bulk's HSE06 conduction edge, lined up on the electrostatic potential at the slab's middle atoms, less the slab's r²SCAN+rVV10 Fermi level. The range is the span of those atoms' line-ups. That span is between single sites of a thin, relaxed slab, and isn't the mean's error. In 173 test designs the innermost atoms alone moved the mean by at most about 0.25 eV.", "bulk_HSE06_and_r2SCAN_edges_seconds_on_16_CPUs": 8, "structure_relaxed_by_PET_MAD": {"cell_angstrom": [[0.0, 5.587, 0.0], [-7.901, 0.0, 0.0], [0.0, 0.0, 27.903]], "elements": ["O", "O", "Th", "Th", "O", "O", "O", "O", "Th", "Th", "O", "O", "O", "O", "Th", "Th", "O", "O", "O", "O", "Th", "Th", "O", "O", "O", "O", "Th", "Th", "O", "O", "Mo", "Mo", "Mo", "Mo", "Mo", "Mo", "Mo", "Mo", "Mo", "Mo", "Mo", "Mo", "Mo", "Mo", "Mo", "Mo", "Mo", "Mo", "Mo", "Mo", "Mo", "Mo", "Mo", "Mo"], "positions_angstrom": [[-1.975, 4.272, 5.5], [-5.926, 4.272, 5.5], [-3.95, 0.001, 5.588], [-7.9, 0.001, 5.588], [-1.975, 1.316, 5.5], [-5.926, 1.316, 5.5], [-3.95, 1.381, 7.403], [-7.901, 1.381, 7.403], [-1.975, 2.794, 7.338], [-5.925, 2.794, 7.338], [-3.95, 4.206, 7.403], [-7.901, 4.206, 7.403], [-1.975, 4.19, 9.384], [-5.926, 4.19, 9.384], [-3.95, 0.0, 9.384], [0.0, 0.0, 9.384], [-1.975, 1.397, 9.384], [-5.926, 1.397, 9.384], [-3.939, 1.37, 11.307], [-7.958, 1.401, 11.484], [-2.002, 2.881, 11.367], [-5.91, 2.748, 11.402], [-4.041, 4.123, 11.315], [-7.739, 4.166, 11.354], [-1.916, 4.798, 12.729], [-5.858, 4.181, 13.537], [-3.956, 0.009, 13.207], [-7.751, -0.075, 13.283], [-2.767, 2.083, 13.644], [-5.865, 1.326, 13.481], [-3.028, 4.937, 15.988], [-2.895, 7.827, 15.528], [-5.703, 7.005, 15.717], [-8.297, 5.974, 16.022], [-5.701, 4.053, 15.696], [-8.304, 8.758, 15.96], [-1.752, 4.048, 17.996], [-1.727, 6.89, 18.009], [-4.356, 5.99, 17.917], [-6.935, 5.051, 17.973], [-4.374, 8.725, 17.949], [-6.949, 7.862, 17.972], [-3.031, 5.027, 20.18], [-3.031, 7.82, 20.18], [-5.664, 6.889, 20.18], [-8.298, 5.958, 20.18], [-5.664, 4.095, 20.18], [-8.298, 8.751, 20.18], [-1.714, 4.095, 22.403], [-1.714, 6.889, 22.403], [-4.348, 5.958, 22.403], [-6.981, 5.026, 22.403], [-4.348, 8.751, 22.403], [-6.981, 7.82, 22.403]]}, "structure_relaxed_by_DFT": {"cell_angstrom": [[0.0, 5.587, 0.0], [-7.901, 0.0, 0.0], [0.0, 0.0, 27.903]], "elements": ["O", "O", "Th", "Th", "O", "O", "O", "O", "Th", "Th", "O", "O", "O", "O", "Th", "Th", "O", "O", "O", "O", "Th", "Th", "O", "O", "O", "O", "Th", "Th", "O", "O", "Mo", "Mo", "Mo", "Mo", "Mo", "Mo", "Mo", "Mo", "Mo", "Mo", "Mo", "Mo", "Mo", "Mo", "Mo", "Mo", "Mo", "Mo", "Mo", "Mo", "Mo", "Mo", "Mo", "Mo"], "positions_angstrom": [[-1.975, 4.272, 5.5], [-5.926, 4.272, 5.5], [-3.95, 0.001, 5.588], [-7.9, 0.001, 5.588], [-1.975, 1.316, 5.5], [-5.926, 1.316, 5.5], [-3.95, 1.381, 7.403], [-7.901, 1.381, 7.403], [-1.975, 2.794, 7.338], [-5.925, 2.794, 7.338], [-3.95, 4.206, 7.403], [-7.901, 4.206, 7.403], [-1.975, 4.19, 9.384], [-5.926, 4.19, 9.384], [-3.95, 0.0, 9.384], [0.0, 0.0, 9.384], [-1.975, 1.397, 9.384], [-5.926, 1.397, 9.384], [-3.951, 1.368, 11.302], [-7.941, 1.416, 11.451], [-2.001, 2.864, 11.362], [-5.905, 2.769, 11.387], [-4.032, 4.134, 11.304], [-7.745, 4.176, 11.346], [-1.908, 4.729, 12.749], [-5.874, 4.193, 13.501], [-3.932, -0.0, 13.2], [-7.765, -0.045, 13.259], [-2.687, 2.046, 13.598], [-5.854, 1.352, 13.461], [-3.016, 4.946, 15.982], [-2.881, 7.853, 15.525], [-5.673, 7.044, 15.697], [-8.301, 5.957, 16.027], [-5.745, 4.028, 15.678], [-8.337, 8.738, 15.928], [-1.749, 4.04, 17.969], [-1.719, 6.888, 17.989], [-4.362, 5.992, 17.892], [-6.947, 5.04, 17.958], [-4.365, 8.734, 17.945], [-6.97, 7.865, 17.95], [-3.037, 5.032, 20.13], [-3.037, 7.825, 20.13], [-5.67, 6.894, 20.13], [-8.304, 5.963, 20.13], [-5.67, 4.1, 20.13], [-8.304, 8.756, 20.13], [-1.72, 4.1, 22.352], [-1.72, 6.894, 22.352], [-4.354, 5.963, 22.352], [-6.987, 5.031, 22.352], [-4.354, 8.756, 22.352], [-6.987, 7.825, 22.352]]}, "notes_on_the_results": {"warnings": ["The ceramic's top, from which the height is taken, is at its highest O, and 0.33 Å above the bare face's. Of the atoms in its outer 1 Å, 3 of 4 O have risen by 0.19 to 0.33 Å and 1 of 4 O has sunk by 0.52 Å. The rest have kept their heights within 0.1 Å."]}, "run_times": ["search of a film's placings with PET-MAD (54 atoms): 80 s on 16 vCPUs (AMD EPYC).", "r²SCAN+rVV10 relaxation of a slab, 5 runs (24 to 54 atoms): 45 to 288 s each on 16 vCPUs (AMD EPYC, Intel Xeon).", "r²SCAN+rVV10 levels of a slab (54 atoms): 35 s on 16 vCPUs (AMD EPYC)."]}